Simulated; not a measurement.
{"formula": "Ni9AlGe2", "space_group": "P4/mmm", "property": "magnetocrystalline anisotropy and orbital moments", "method": {"name": "r²SCAN with spin–orbit coupling, in the projected form, by second variation, summed by tetrahedra, without the spins' canting", "program": "dft", "known_error": "On 20 ferromagnetic metals in our tests, given their measured structures and orders, it had the measured easy direction for 16 and the anisotropy constant within a factor of two for 10, but another order can reverse its sign. r²SCAN has no unique form for spins that can tilt. On 60 random magnets with small cells, in the DFT code but with smearing, older PAW data and coarser k-meshes, the spin–orbit part in its multicollinear form, which we trust less, differed from the projected form's by a median of 21%, and had the other sign for 6."}, "notes": ["The anisotropy is for 0 K, and includes the dipolar energy. We haven't tested the orbital moments against measurements.", "An element's sites are numbered as they come in the structure."], "caution": "The crystal's structure or ground state is in some doubt; see the notes after the results.", "values": {"anisotropy_constant_MJ_per_m3": 0.098, "anisotropy_energy_meV_per_magnetic_atom": 0.016, "easy_axis": "c", "direction_is_clear_of_the_k_point_error": true, "spin_magnetisation_T": 0.13, "orbital_moments_μB": {"spins along c": {"Ni1": 0.014, "Ni2": 0.009, "Ni3": 0.003, "Ni4": 0.018}, "spins along a": {"Ni1": 0.028, "Ni2": 0.004, "Ni3": 0.009, "Ni4": 0.014}}}, "structure": {"cell": {"a": 3.529, "c": 10.603}, "sites": [["Ni", "1a", 0, 0, 0], ["Ni", "2e", 0, 0.5, 0.5], ["Ni", "2g", 0, 0, 0.3341], ["Ni", "4i", 0, 0.5, 0.1664], ["Al", "1c", 0.5, 0.5, 0], ["Ge", "2h", 0.5, 0.5, 0.3319]], "relaxed_in": "r²SCAN", "starting_structure": "a calculated one from the Alexandria database"}, "ground_state": {"method": "r²SCAN", "program": "dft", "energy_above_hull_meV_per_atom": 0, "magnetic_order": "ferromagnetic", "kind_of_order_is_decided_in_this_method": false}, "notes_on_the_results": {"notes": ["Spin–orbit coupling is added to the collinear state by second variation. In r²SCAN the spin moments within atomic spheres are Ni1 0.37, Ni2 0.08, Ni3 0.12, Ni4 0.26 μB.", "The easy axis is c. Spins at right angles to it, along a, cost 0.0162 meV per magnetic atom more, so K = 0.098 MJ/m³, to within about 0.048 from the k-points and how they are summed.", "In meV per magnetic atom, the energy along a less that along c is made of +0.0006 from spin–orbit coupling in second variation with smearing, +0.0157 from removing the smearing and −0.0002 from the dipolar fields between the atoms (without a sample's shape). Half the change in each element's spin–orbit energy is Ni +0.0008, Al +0.0000, Ge −0.0001. That splits what two elements cause together equally between them, and would add up to the first part if second order were exact. The shares leave out what removing the smearing adds, so they are at best a rough guide to which element causes the anisotropy.", "Orbital moments are means over a site's atoms, projected on orthogonalised (Löwdin) atomic orbitals, in second variation, and positive where parallel to the atom's spin.", "The anisotropy field 2|K|/M would be 1.93 T and the hardness 2.75, but no field, magnetic hardness or energy product is given as a value where μ₀M is under 0.2 T.", "The dipolar part is summed over the spin density of the run without spin–orbit coupling. It leaves out each atom's field on itself, taking an atom to be all the points that lie nearest to it.", "In its projected form, r²SCAN sees the spin density only along the direction that is being tested, so a tilt of the spins away from that direction has no exchange field. Symmetry lets the spins cant when they lie along some of these directions. The projected form leaves out the energy of that canting, which can exceed the whole anisotropy, and reverse its sign.", "The finest k-mesh has 2,304 points. The directions' energies are summed on it by tetrahedra, which have no smearing but converge more slowly with the k-mesh. The density, the spin and orbital moments and the elements' shares have a Gaussian smearing of 0.1 eV. The PAW data and the cutoff, of 528 eV, are the defaults of the DFT code.", "The remaining notes are on the crystal's structure and ground state.", "The magnetic order is undecided, since the lowest states are too close to rank with confidence. DFT often gives a metal weak moments that the real one lacks, so this one's may not be real."]}, "run_times": {"this_property": ["r²SCAN single point (12 atoms, 288 k-points, spin-polarised): 52 s on 4 vCPUs (Intel Xeon).", "NumPy and SciPy, dipolar sum over the spin density: 8 s on 4 vCPUs (Intel Xeon).", "r²SCAN single point with force-theorem magnetic anisotropy, continued from the converged state (12 atoms, 288 k-points, 2,304-point k-mesh for the non-self-consistent bands, spin-polarised): 6.2 min on 4 vCPUs (Intel Xeon).", "Together these used 29 vCPU-minutes."]}}